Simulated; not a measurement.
{"fragment": "Ni(CH2CHCH)", "formula": "NiC3H4", "face": "NiSi(111)", "about": "Part of a network of reactions for the thermal atomic layer deposition of NiSi on itself. The slab was cut from the crystal at rev-vdW-DF2's lattice (a = 5.156, b = 3.364, c = 5.600 Å), and is 8.2 Å thick, with its lowest 57% of atoms held and Ni and Si outermost. In rev-vdW-DF2 it had the lowest surface energy, by only 1 to 3%, of 39 endings of 9 low-index faces that aren't polar, each in its smallest cell, at chemical potentials midway between those of the film's equilibria with its two neighbouring solids. In rev-vdW-DF2's tests of this slab with Cl, CO and an adatom, a finer k-mesh than the energies' moved an energy of adsorption by up to 0.01 eV (0.8%), a wider cell (where the site was the same) by 0.009 eV (0.7%), and more held layers by 0.03 eV (2.3%), where the percentages are of those energies' mean size.", "method": "Plane-wave PAW DFT. rev-vdW-DF2 made the structures and vibrations, from starts that learned potentials proposed, and r²SCAN+rVV10, optB88-vdW and RPBE are single points on those structures. optB88-vdW is close kin to rev-vdW-DF2, so their agreement shows little, and RPBE has no dispersion, so it binds large fragments too weakly. A star marks what is adsorbed. Each fragment is alone in its cell on a clean face, where a film that grows is crowded and rough. Energies are electronic, with no zero-point energy unless they say so. The slab is Ni42Si48, with its lowest 51 atoms held, in a cell of 1.16 nm² by 25 Å, with a dipole correction. Its k-mesh is 2×2 shifted for structures and 3×3 shifted for energies, which are extrapolated from a Gaussian smearing of 0.2 eV. Each energy had a search for lower electronic states. rev-vdW-DF2's also tested for a magnet, and the other methods have spin only where it found one. Free molecules and solids were relaxed in rev-vdW-DF2 too, in cells and meshes of their own, and each method has one cutoff for them and the slab. Atoms count as bonded within 1.22 times the sum of their covalent radii plus 0.1 Å, and hollows of different stacking aren't told apart. Wavenumbers are with the slab held still, so by the reduced mass the stretch of a bond to one of its atoms is too low, by up to about half where that atom is much the lighter.", "search": "The learned potential PET-MAD relaxed 112 starts, which were made by docking it at random sites. It then tried 64 changes to the lowest. Another learned potential relaxed 144 more starts. DFT relaxed 6 of the proposed structures. Its state came from none of those searches' starts, but from a second search or a saddle's descent.", "known_errors": ["Against 9 binding energies of H, O and small molecules on Ru, Rh and Ir, derived from measurements, the mean absolute error was 0.33 eV (29% of the mean size) in rev-vdW-DF2, 0.49 (43%) in r²SCAN+rVV10, 0.33 (29%) in optB88-vdW and 0.29 (25%) in RPBE. In rev-vdW-DF2, all of them were too strong. RPBE's error is mostly that of NH₃ and two alkanes, which it binds too weakly or not at all. In rev-vdW-DF2, 7 differences between them of over 0.2 eV (0.61 on average) were 25% off, and 100% had the right sign. So rev-vdW-DF2 missed our pass mark (0.2 eV and 25%, with differences under 50% off and 85% right in sign). Trends between faces are barely tested. No measured case had a halogen, a precursor or a large ligand, or was on Mo or a compound.", "In all 26 whole reactions that were checked against tabulated enthalpies (of metal halides, carbonyls and RuO₄), all four methods put the way from the gaseous precursor to the film too far uphill, by a mean 1.6 to 1.9 eV a molecule (47% to 57% of the mean size). Their spread doesn't show this error, and how it's shared among the steps is unknown.", "A random 75 early fragments were searched again, about three times as hard and from another seed. In rev-vdW-DF2 that found a state over 0.1 eV lower (3% of a mean formation energy) in 6 of them, by at most 0.8 eV. The larger ones among them had had about 50 to 65 starts on PET-MAD, where later ones have 112."], "first_starts_that_became_something_else_on_PET-MAD": {"Ni* + CH2CHCH*": 3, "NiH(CH2CCH)*": 1, "Ni(cyclo[CH2CHCH])*": 1}, "formation_energy_eV": {"reaction": "Ni(solid) + 3 CH4(g) → Ni(CH2CHCH)* + 4 H2(g)", "rev-vdW-DF2": 1.71, "r²SCAN+rVV10": 1.87, "optB88-vdW": 1.72, "RPBE": 2.66, "range": "0.95 eV, 48% of their mean size (0.16 eV without RPBE)", "signs": "agree"}, "in_rev-vdW-DF2": {"bonded": "Ni to 2 Ni and 3 Si; C to 1 Si (×2)", "bonds_to_the_slab_Å": {"Ni1–Si(s)": [2.22, 2.23, 2.41], "Ni1–Ni(s)": [2.54, 2.6], "C2–Si(s)": [1.87], "C6–Si(s)": [1.94]}, "own_bonds_Å": {"Ni1–C2": 2.05, "C2–H3": 1.1, "Ni1–C4": 2.25, "C2–C4": 1.39, "C4–H5": 1.1, "C4–C6": 1.51, "C6–H7": 1.11, "C6–H8": 1.1}, "bader_charge_e": -1.51, "bader_charges_e": {"Ni1": -0.14, "C2": -0.81, "H3": 0.04, "C4": -0.08, "H5": 0.03, "C6": -0.61, "H7": 0.03, "H8": 0.02}, "work_function_eV": {"clean": 4.92, "with_it": 4.55}, "d_band_centre_of_the_bonded_atoms_when_clean_eV": -2.1, "largest_move_of_a_slab_atom_Å": 0.28, "poses_and_their_eV_above_it_on_the_structures_mesh": [["Ni to 2 Ni and 3 Si; C to 1 Si (×2)", 0.0], ["Ni to 1 Ni and 3 Si; C to 2 Si", 0.13], ["Ni to 1 Ni and 3 Si; C to 2 Si", 0.21], ["Ni to 2 Ni and 3 Si; C to 1 Si", 0.3], ["Ni to 2 Ni and 3 Si; C to 1 Si", 0.33], ["Ni to 2 Ni and 3 Si; C to 1 Si (×2)", 0.52]], "structure_Å": "Ni1 0.00 0.00 0.50; C2 1.55 -0.35 1.79; H3 1.26 -1.19 2.44; C4 1.15 0.92 2.19; H5 0.56 0.97 3.12; C6 1.72 2.25 1.77; H7 2.60 2.48 2.40; H8 0.98 3.05 1.97; Ni(s) 1.36 0.85 -1.47; Si(s) -0.69 1.78 -0.64; Si(s) -1.11 -1.80 -0.16; Ni(s) -2.49 0.11 -0.26; Si(s) 2.26 -0.74 0.10; Si(s) 2.34 2.40 -0.06"}, "run_times": ["a search for a fragment's poses with the learned potential PET-MAD (98 atoms): 821 s on 16 vCPUs (AMD EPYC).", "relaxations with a learned potential, and not DFT (98 atoms): 31 s on one shared H100.", "rev-vdW-DF2 relaxation of a slab, 7 runs (90 to 98 atoms): 40 to 186 s each on 16 vCPUs (AMD EPYC).", "rev-vdW-DF2 single point on a slab, with a search for lower electronic states, 3 runs (90 to 98 atoms): 27 to 559 s each on 16 vCPUs (AMD EPYC, Intel Xeon).", "r²SCAN+rVV10 single point on a slab, with a search for lower electronic states, 2 runs (90 to 98 atoms): 126 to 162 s each on 16 vCPUs (AMD EPYC).", "optB88-vdW single point on a slab, with a search for lower electronic states, 2 runs (90 to 98 atoms): 44 to 71 s each on 16 vCPUs (AMD EPYC).", "RPBE single point on a slab, with a search for lower electronic states, 2 runs (90 to 98 atoms): 29 to 46 s each on 16 vCPUs (AMD EPYC).", "rev-vdW-DF2 force constants of an adsorbate by finite differences in the DFT code, 2 runs (98 atoms): 357 to 388 s each on 16 vCPUs (AMD EPYC)."]}